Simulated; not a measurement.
{"formula": "Ag2BeSnSe4", "space_group": "I-4", "property": "surface energy and band edges", "of": {"face": "(1 0 3)", "terminations": ["half a plane of Se, with Sn at 0.61 Å beneath it as cut", "half a plane of Se, with Ag at 0.17 Å, Se at 0.37 Å and Ag at 0.94 Å beneath it as cut"]}, "method": {"name": "r²SCAN+rVV10 on a slab", "program": "dft"}, "notes": ["The cut leaves half of one plane on each side, and a face that ends in a whole plane can have very different values.", "The cut breaks 4.8 Ag–Se (2.63 to 2.65 Å), 2.4 Be–Se (2.23 Å) and 2.4 Sn–Se (2.56 Å) bonds per nm², for the two new faces together.", "The slab's two sides differ, so its energy and stress are their means, and any pair of numbers is in the order of the terminations.", "The slab is bare and stoichiometric. A learned potential (PET-OMat) chose its cut.", "The values leave out spin–orbit coupling.", "The remaining notes are on the crystal's structure and ground state.", "r²SCAN+rVV10 puts Cu's and Ag's filled d levels too high, so such a compound's gap is typically 0.6 to 1.1 eV too narrow, and can close."], "caution": "Some of these results are doubtful; see the notes after them.", "values": {"mean_surface_energy_J_per_m2": null, "ionisation_energy_eV": null, "electron_affinity_eV": null}, "structure": {"cell": {"a": 5.965, "c": 10.844}, "sites": [["Ag", "2a", 0, 0, 0], ["Ag", "2c", 0, 0.5, 0.25], ["Be", "2b", 0, 0, 0.5], ["Sn", "2d", 0, 0.5, 0.75], ["Se", "8g", 0.2159, 0.227, 0.6127]], "relaxed_in": "r²SCAN+rVV10", "starting_structure": "a calculated one from the Alexandria database", "slab": {"atoms": 96, "thickness_A": 18.5, "surface_cell": {"a": 10.88, "b": 11.93, "gamma": 74.1}}}, "ground_state": {"method": "r²SCAN+rVV10", "program": "dft", "energy_above_hull_meV_per_atom": 15, "magnetic_order": "none"}, "notes_on_the_results": {"notes": ["As cut, the slab has an electric field inside, from a polar cut or from charge that passes between its sides, and it wasn't relaxed. Another termination of this face needn't have one. Such a field tilts a slab's levels, and makes its energy depend on its thickness. So its figures are unreliable, and none is given as a value."], "on_the_method": {"known_error": "None applies, since it gives no value."}}, "run_times": {"this_property": ["The learned potential PET-OMat, first guess at the structure, which DFT may not use (8 atoms): 9 s on 4 vCPUs (AMD EPYC).", "The learned potential PET-OMat, screening and relaxations of candidate slabs, 5 runs (at most 128 atoms): from 67 s (1 face) to 9.0 min (14 faces) on 16 vCPUs, summing to 14 min.", "r²SCAN+rVV10 single point, 45 runs: from 13 s (16 atoms, 85 k-points) to 32 min (144 atoms, 20 k-points, cell with vacuum) on 16 vCPUs, summing to 2.9 h.", "r²SCAN+rVV10 single point, 4 runs (8 atoms): from 38 s (200 k-points) to 51 s (175 k-points) on 4 vCPUs (Intel Xeon), summing to 2.9 min.", "r²SCAN+rVV10 relaxation in a fixed cell, 7 runs (cell with vacuum): from 58 s (24 atoms, 36 k-points, 4 steps) to 4.6 min (72 atoms, 8 k-points, 8 steps) on 16 vCPUs (Intel Xeon), summing to 18 min.", "HSE06 single point with band energies (8 atoms, 75 k-points, bands at 2 k-points): 45 s on 16 vCPUs (Intel Xeon).", "r²SCAN+rVV10 single point with band energies, 2 runs (8 atoms, bands at 1 k-point): 13 s (75 k-points) and 14 s (5×5×5 k-mesh) on 4 vCPUs (Intel Xeon).", "r²SCAN+rVV10 single point with band energies, 2 runs (bands at 22 k-points, cell with vacuum): 2.6 min (48 atoms, 15 k-points) and 6.0 min (72 atoms, 10 k-points) on 16 vCPUs (Intel Xeon).", "HSE06 single point, 3 runs (cell with vacuum): from 1.8 min (24 atoms, 9 k-points) to 3.1 min (48 atoms, 3 k-points) on 16 vCPUs (Intel Xeon), summing to 7.7 min.", "Together these used 59 vCPU-hours.", "These runs were for 10 cuts of its faces together."]}}